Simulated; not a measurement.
{"formula": "FeIr", "space_group": "I4_1/amd", "property": "electric field gradients and quadrupole couplings", "method": {"name": "r²SCAN", "program": "dft", "known_error": "These runs use the DFT code's usual PAW data, as the ground state did."}, "notes": ["The gradients are for atoms at rest. Vzz is the tensor's principal value of largest size. A coupling is the size of eQVzz/h, for the isotope's tabulated quadrupole moment Q (Stone, IAEA, INDC(NDS)-0833, 2021).", "Spin–orbit coupling is left out, which can move the gradients at and beside Ir. In our tests it moved some heavy elements' by next to nothing, and Bi's in Bi₂Se₃ by over half.", "The gradients are those of the magnetic state, whose order, uneven filling of the orbitals or slight distortion can give a site a gradient or an asymmetry that the structure's symmetry forbids. Where it makes a site's atoms differ, the largest is given. An NQR line leaves out the hyperfine field of that order, which would split it.", "The remaining notes are on the crystal's structure and ground state.", "r²SCAN puts the magnetic metals Cr, Fe and Co too low in energy beside many of their compounds, so one that has been made can seem unstable, most of all where that element is among its competing phases.", "r²SCAN can give a metal moments that are too large, or that the real one lacks, and can choose the wrong order."], "caution": "Some of these results are doubtful; see the notes after them.", "values": {"sites": {"Fe": {"Vzz_1e21_V_per_m2": -0.92, "asymmetry": 0.46}, "Ir": {"Vzz_1e21_V_per_m2": -6.57, "asymmetry": 0.55, "Vzz_axis": "along c", "isotope": "191Ir", "quadrupole_coupling_size_MHz": 130, "highest_NQR_line_MHz": 68.1}}}, "structure": {"origin_choice": 2, "cell": {"a": 3.683, "c": 7.801}, "sites": [["Fe", "4a", 0, 0.75, 0.125], ["Ir", "4b", 0, 0.25, 0.375]], "relaxed_in": "r²SCAN", "starting_structure": "a calculated one from the Alexandria database"}, "ground_state": {"method": "r²SCAN", "program": "dft", "energy_above_hull_meV_per_atom": 104, "magnetic_order": "antiferromagnetic"}, "notes_on_the_results": {"notes": ["By Löwdin's projections in the DFT code, Ir's d orbitals hold 8.04 electrons, and dxy + dx²−y² − (dxz + dyz)/2 − dz² is +0.07, with z along the axis of Vzz. These counts move charge from anions to cations, so they compare only between sites with like neighbours, and to about 0.03 electron. A positive imbalance makes Vzz more positive, but uneven p orbitals, which aren't counted, often outweigh it.", "The gradient at Ir is less sure than the known error says.", "At Fe, a coarser mesh of k-points may change the gradient by up to a quarter, or by 0.04 × 10²¹ V/m² where it is small.", "The remaining notes are on the crystal's structure and ground state.", "The crystal lies 104 meV per atom above another structure of this formula, one built by analogy with a form of FeRh, in space group Pm-3m.", "In its magnetic order, a distortion strains the crystal by up to 1.1% and shifts atoms by up to 0.02 Å, which is averaged out in the structure that is given."]}, "run_times": {"this_property": ["r²SCAN single point with electric field gradients (8 atoms, 3,888 k-points, spin-polarised): 2.2 min on 16 vCPUs (Intel Xeon).", "r²SCAN single point with electric field gradients on a coarser k-mesh as a check (8 atoms, 1,944 k-points, spin-polarised): 48 s on 16 vCPUs (Intel Xeon).", "r²SCAN single point (8 atoms, 882 k-points, spin-polarised): 64 s on 16 vCPUs (Intel Xeon).", "Together these used 65 vCPU-minutes."]}}